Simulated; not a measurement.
{"formula": "CaRuO3", "space_group": "Cmcm", "property": "phonon spectrum", "method": {"name": "harmonic phonons by finite displacements in r²SCAN", "program": "The DFT code for the forces and phonopy 4.13 for the interpolation, with our own scripts for the force constants and sums", "known_error": "In our tests of r²SCAN on magnetic insulators, mostly with a U, the highest optical frequency at Γ, without any longitudinal shift, was typically 1% from the measured one and at worst 35% (17 crystals), and the entropy, which lacks the spins' part, up to 22% too low (4)."}, "notes": ["The force constants are from frozen waves at 12 distinct wavevectors, on a superlattice that is at least 10 Å across. One 10.5 Å across wasn't run, since it might have passed our limits on one calculation's memory, time or number of runs.", "Its magnetic state has less symmetry than its space group, as has any distortion that comes with it, which can split modes, and where it makes two kinds of one named point, the softer is listed.", "The LO–TO splitting is from Born charges and ε∞ found by perturbation theory with PBEsol+U, on the crystal as relaxed in PBEsol+U, with a U of 3.5 eV on Ru, so the longitudinal modes and the highest frequency are less sure than the rest.", "The optical frequencies at Γ are without the shift of the longitudinal modes.", "The sums over the modes are given whether or not the crystal survives to each temperature, and leave out anharmonicity, thermal expansion and the spins' part.", "An instability between the calculated wavevectors could be missed, as could a weak one to a uniform strain.", "The Debye temperature is that of a Debye spectrum with the same mean frequency, and can lie far from the usual one, which rests on the sound waves.", "The dispersion's lines are in the reciprocal axes of the conventional cell, and run from Γ up to the wave that doubles the primitive cell. A point with * is interpolated, which is least sure for the lowest branches, and can make a real mode imaginary. At ζ = 0 the longitudinal modes have their shift for that direction. The moments make some equivalent directions unlike. Each line is only one of those, and its indices don't say which.", "Wavevectors q are in the reciprocal axes of the conventional cell. After ≡ comes the shortest equivalent one.", "The remaining notes are on the crystal's structure and ground state.", "r²SCAN can choose the wrong magnetic order, or give one to a crystal that really has none."], "caution": "The crystal's structure or ground state is in some doubt; see the notes after the results.", "structure": {"cell": {"a": 3.132, "b": 9.772, "c": 7.289}, "sites": [["Ca", "4c", 0, 0.2499, 0.25], ["Ru", "4a", 0, 0, 0], ["O", "4c", 0, 0.929, 0.25], ["O", "8f", 0, 0.3728, 0.5514]], "relaxed_in": "r²SCAN", "starting_structure": "a calculated one from the Alexandria database"}, "values": {"has_imaginary_modes": false, "highest_frequency_cm-1": 732, "optical_frequencies_at_gamma_cm-1": [117, 161, 168, 184, 195, 221, 240, 247, 268, 300, 314, 327, 340, 356, 393, 417, 424, 456, 471, 474, 503, 510, 512, 543, 563, 568, 728], "highest_longitudinal_frequency_at_gamma_cm-1": 732, "frequencies_at_zone_boundary_cm-1": {"q = (0, 0, 1/2)": [79, 79, 90, 90, 170, 170, 178, 178, 224, 224, 257, 257, 309, 309, 345, 345, 382, 382, 412, 412, 466, 466, 496, 496, 512, 512, 555, 555, 719, 719], "q = (1, 0, 0) ≡ (0, 1, 0)": [93, 103, 127, 139, 145, 163, 164, 168, 174, 246, 247, 293, 300, 302, 338, 348, 355, 417, 446, 461, 481, 484, 492, 497, 498, 526, 569, 578, 591, 723], "q = (1, 0, 1/2) ≡ (0, 1, 1/2)": [116, 116, 131, 131, 136, 136, 170, 170, 222, 222, 267, 267, 290, 290, 343, 343, 411, 411, 437, 437, 477, 477, 490, 490, 497, 497, 567, 567, 700, 700], "q = (1/2, 1/2, 0)": [152, 168, 180, 183, 194, 196, 232, 257, 273, 304, 305, 312, 315, 333, 351, 359, 370, 380, 414, 429, 445, 445, 469, 469, 489, 514, 527, 558, 560, 694], "q = (1/2, 1/2, 1/2)": [172, 172, 184, 184, 201, 201, 233, 233, 282, 282, 308, 308, 328, 328, 360, 360, 371, 371, 436, 436, 450, 450, 454, 454, 512, 512, 517, 517, 652, 652]}, "dispersion_cm-1": {"(ζ, 0, 0)": {"ζ = 0": [0, 0, 0, 117, 161, 168, 185, 195, 221, 240, 247, 268, 300, 314, 327, 340, 380, 393, 417, 424, 456, 471, 503, 510, 512, 543, 563, 568, 642, 728], "ζ = 1/2*": [152, 172, 175, 185, 193, 197, 233, 257, 273, 292, 306, 314, 320, 337, 352, 361, 377, 377, 411, 432, 434, 450, 469, 478, 481, 515, 519, 557, 567, 694], "ζ = 1": [93, 103, 127, 139, 145, 163, 164, 168, 174, 246, 247, 293, 300, 302, 338, 348, 355, 417, 446, 461, 481, 484, 492, 497, 498, 526, 569, 578, 591, 723]}, "(0, ζ, 0)": {"ζ = 0": [0, 0, 0, 117, 161, 168, 184, 195, 221, 240, 247, 300, 314, 327, 332, 340, 356, 397, 424, 456, 471, 474, 500, 503, 510, 512, 563, 568, 595, 728], "ζ = 1/2*": [61, 70, 104, 122, 153, 170, 175, 177, 183, 241, 269, 287, 306, 316, 339, 340, 355, 408, 432, 464, 466, 481, 492, 505, 510, 516, 569, 571, 594, 726], "ζ = 1": [93, 103, 127, 139, 145, 163, 164, 168, 174, 246, 247, 293, 300, 302, 338, 348, 355, 417, 446, 461, 481, 484, 492, 497, 498, 526, 569, 578, 591, 723]}, "(0, 0, ζ)": {"ζ = 0": [0, 0, 0, 117, 162, 168, 184, 200, 221, 240, 247, 268, 300, 314, 340, 356, 374, 393, 417, 424, 456, 474, 490, 503, 510, 512, 543, 563, 728, 732], "ζ = 1/4*": [41, 44, 91, 106, 135, 172, 183, 206, 221, 238, 241, 265, 303, 313, 341, 352, 375, 391, 412, 420, 459, 472, 492, 501, 511, 512, 547, 561, 723, 726], "ζ = 1/2": [79, 79, 90, 90, 170, 170, 178, 178, 224, 224, 257, 257, 309, 309, 345, 345, 382, 382, 412, 412, 466, 466, 496, 496, 512, 512, 555, 555, 719, 719]}}, "density_of_states": {"bin_width_cm-1": 40, "percent_of_modes": [0, 1, 2, 6, 12, 7, 7, 10, 8, 5, 10, 8, 9, 7, 2, 1, 1, 3, 0]}, "mean_frequency_cm-1": 356, "mean_frequency_by_element_cm-1": {"Ca": 224, "Ru": 248, "O": 436}, "debye_temperature_of_the_mean_frequency_K": 683, "widest_gap_cm-1": 0, "zero_point_energy_meV_per_atom": 66.2, "vibrational_free_energy_meV_per_atom": {"50 K": 66, "100 K": 65, "200 K": 58, "298 K": 44, "600 K": -36, "1000 K": -198}, "vibrational_entropy_J_per_K_mol_atoms": {"50 K": 0.5, "100 K": 3.1, "200 K": 10.5, "298 K": 17.4, "600 K": 32.5, "1000 K": 44.7}, "isochoric_heat_capacity_J_per_K_mol_atoms": {"50 K": 1.6, "100 K": 6.6, "200 K": 15.0, "298 K": 19.3, "600 K": 23.3, "1000 K": 24.3}, "isochoric_specific_heat_at_298_K_J_per_g_K": 0.509, "mean_on_site_force_constant_N_per_m": {"Ca": 130, "Ru": 456, "O": 195}, "rms_displacement_along_one_axis_at_298_K_Å": {"Ca": 0.073, "Ru": 0.052, "O": 0.071}, "rms_displacement_along_one_axis_at_0_K_Å": {"Ca": 0.046, "Ru": 0.029, "O": 0.053}, "rms_displacement_by_axis_at_298_K_Å": {"Ca": {"a": 0.065, "b": 0.074, "c": 0.08}, "Ru": {"a": 0.049, "b": 0.054, "c": 0.052}, "O": {"a": 0.069, "b": 0.073, "c": 0.069}}}, "measured": ["Measured: Debye temperature 607 K (polycrystal, calorimetric, low-temperature heat capacity)."], "ground_state": {"method": "r²SCAN", "program": "dft", "energy_above_hull_meV_per_atom": 0, "magnetic_order": "antiferromagnetic"}, "notes_on_the_results": {"notes": ["The zone's boundary is listed only where a wave doubles the cell. The softest mode there has 61% of its kinetic energy on Ru, 22% on O and 17% on Ca, and moves the atoms mostly along a.", "The spectrum has no gap wider than 6 cm⁻¹.", "The forces are those of its calculated antiferromagnetic order at 0 K.", "The remaining notes are on the crystal's structure and ground state.", "Without a U, the gap in r²SCAN of a compound with moments on an open d shell can be several times too narrow.", "The ground state leaves out spin–orbit coupling, which is strong on Ru, and can change or remove the moments, and with them the order and any gap."]}, "run_times": {"this_property": ["r²SCAN single point, 117 runs (spin-polarised): from 24 s (20 atoms, 288 k-points) to 5.7 min (40 atoms, 144 k-points) on 16 vCPUs, summing to 3.9 h.", "PBEsol+U single point, 4 runs (20 atoms, spin-polarised): from 8 s (24 k-points, light settings) to 13 s (40 k-points) on 4 vCPUs (AMD EPYC), summing to 41 s.", "PBEsol+U single point (20 atoms, 180 k-points, spin-polarised): 20 s on 16 vCPUs (AMD EPYC).", "PBEsol+U search for the lowest filling of the orbitals, 2 runs (20 atoms, 12 k-points, spin-polarised, light settings): 8 to 25 s each on 4 vCPUs (AMD EPYC).", "PBEsol+U relaxation (20 atoms, 40 k-points, spin-polarised, 6 steps): 16 s on 16 vCPUs (AMD EPYC).", "PBEsol+U single point with band energies, 3 runs (20 atoms, 180 k-points, spin-polarised): from 15 s (bands at 10 k-points) to 25 s (bands at 104 k-points) on 16 vCPUs (AMD EPYC), summing to 60 s.", "PBEsol+U DFPT permittivity and Born charges with their ground state (20 atoms, 120 k-points, 288-point k-mesh for the field's response in a reduced basis, spin-polarised): 5.2 min on 16 vCPUs (AMD EPYC).", "phonopy, phonon spectrum and thermal properties from given force constants (10 atoms): 3 s on 4 vCPUs (AMD EPYC).", "phonopy, phonon density of states from given force constants (10 atoms): 2 s on 4 vCPUs (AMD EPYC).", "phonopy, phonon dispersion from given force constants (10 atoms): 2 s on 4 vCPUs (AMD EPYC).", "Together these used 64 vCPU-hours."]}}